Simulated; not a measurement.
{"material": "amorphous Ni₇₆Si₁₃Cu₁₁", "nominal_atomic_percent": {"Cu": 11.0, "Ni": 76.0, "Si": 13.0}, "how_its_cells_were_made": "The learned potential PET-MAD-S 1.6 cooled 6 melts of about 100 atoms (starting temperature 1700 to 1800 K) at 19 to 60 K/ps, with its pressure corrected to DFT's, to 45% of their starting temperature, and then to 300 K in a few ps. VASP, in r²SCAN at one k-point, with collinear spin from a ferromagnetic start, then relaxed each glass's atoms and volume at 0 K. So fast a quench leaves more disorder than a real glass has, and the composition may really crystallise or unmix.", "cell": "Number 1 of 4. One cell's values scatter about the glass's.", "atoms_in_the_cell": {"Cu": 10, "Ni": 74, "Si": 13}, "structure": {"method": "A learned potential's quench, relaxed in r²SCAN by VASP.", "cubic_cell_side_angstrom": 10.169, "positions_angstrom": {"Cu": [[8.87, 0.21, 3.4], [4.14, 7.73, 9.56], [8.07, 7.12, 8.36], [4.22, 9.6, 7.72], [2.03, 5.34, 2.56], [2.52, 4.53, 0.38], [4.95, 1.87, 9.02], [6.88, 0.71, 9.89], [4.11, 6.2, 1.23], [2.03, 8.96, 9.58]], "Ni": [[3.32, 4.01, 4.11], [4.37, 0.5, 5.48], [1.27, 5.4, 4.92], [8.46, 2.52, 4.02], [7.85, 4.6, 9.74], [0.44, 8.11, 7.88], [2.76, 3.89, 6.37], [8.27, 3.91, 2.04], [3.81, 8.38, 5.61], [2.68, 9.46, 3.73], [6.96, 2.91, 8.45], [7.15, 2.82, 5.96], [0.31, 9.35, 4.75], [7.58, 1.63, 2.06], [7.33, 5.76, 3.54], [2.32, 7.91, 1.49], [10.13, 1.58, 5.32], [6.78, 9.6, 2.11], [8.34, 6.32, 1.01], [4.96, 3.44, 7.23], [5.3, 7.15, 7.24], [1.18, 1.9, 7.51], [2.05, 2.86, 2.19], [1.54, 5.47, 7.57], [6.2, 7.28, 2.13], [8.7, 8.42, 6.33], [6.44, 2.94, 0.65], [8.89, 1.93, 7.57], [2.89, 3.3, 8.64], [4.39, 8.8, 1.86], [6.16, 6.54, 9.78], [9.94, 1.99, 1.99], [7.41, 6.42, 6.07], [4.6, 9.96, 10.1], [3.44, 7.16, 3.53], [2.1, 9.9, 6.54], [0.55, 3.43, 3.88], [0.11, 4.29, 0.88], [5.59, 7.12, 4.73], [8.08, 0.44, 5.75], [2.31, 1.93, 5.18], [4.39, 3.8, 1.92], [9.92, 5.86, 9.16], [6.21, 9.05, 6.14], [5.23, 1.21, 1.68], [0.64, 9.54, 2.01], [0.31, 3.73, 6.35], [0.26, 0.37, 9.22], [8.38, 9.66, 8.44], [4.99, 4.32, 9.71], [6.32, 0.92, 7.29], [3.79, 1.62, 3.36], [1.01, 7.47, 3.37], [9.74, 5.5, 2.98], [2.67, 0.37, 1.43], [7.49, 8.54, 4.23], [2.79, 7.61, 7.6], [3.82, 5.55, 8.17], [9.79, 6.24, 6.6], [1.96, 6.6, 9.62], [2.71, 0.87, 9.08], [6.26, 3.41, 3.35], [9.8, 8.22, 10.11], [1.54, 7.57, 5.69], [8.92, 8.1, 2.41], [8.42, 4.49, 7.39], [3.54, 6.0, 5.73], [8.8, 2.34, 10.05], [1.16, 2.33, 0.01], [6.38, 1.01, 4.13], [6.21, 8.82, 8.68], [8.78, 4.63, 5.01], [5.78, 4.8, 5.45], [8.86, 0.04, 0.85]], "Si": [[1.27, 1.04, 3.4], [3.47, 2.28, 0.54], [3.44, 1.67, 7.13], [6.38, 5.07, 1.39], [7.49, 8.36, 0.33], [9.26, 7.06, 4.56], [0.07, 3.66, 8.69], [0.46, 6.58, 1.2], [4.92, 2.65, 5.09], [4.93, 5.46, 3.45], [6.32, 5.2, 7.88], [5.18, 9.22, 3.86], [10.07, 10.16, 6.95]]}}, "density": {"method": "The volume that VASP's r²SCAN gave after the learned potential's quench.", "known_error": "Against 31 measured amorphous metals it was 3% high on average, and its root-mean-square error in a change was 9%.", "g_per_cm3": 8.44}}